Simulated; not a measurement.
{"formula": "BaCaPd", "space_group": "Pmma", "property": "optical response and colour of a metal", "method": {"name": "r²SCAN+rVV10", "program": "dft", "known_error": "In our tests on 21 metals, its reflectance near 633 nm missed the measured one by 4 percentage points in the median, but by 19 to 28 in copper, TiN and AuAl₂, and in an earlier test by 38 in VN."}, "notes": ["The spectrum is that of independent particles, without local fields or spin–orbit coupling. The free electrons' damping isn't calculated, but taken as 0.1 eV. The transitions between bands are smeared by 0.1 eV, and their lifetimes, which would smooth peaks and dips, are left out.", "A reflectance is a flat surface's at normal incidence, and the colour is that of its mirror reflection in daylight. They and ε are means over polarisations. The film is free-standing and has that mean ε, and the sunlight is AM1.5G. The sphere is far smaller than the wavelength, and a value for a range is a mean over photon energy.", "The lowest plasmon is taken as the first energy at which ε₁ rises through zero with an ε₂ under 2, or under 5 if that zero is sharp. The strongest peak of energy loss can lie far higher."], "values": {"unscreened_plasma_energy_of_free_electrons_eV": 2.0, "least_unscreened_plasma_energy_over_polarisations_eV": 1.89, "polarisation_of_plasmon_and_onset": "none, as they are those of the mean ε", "lowest_plasmon_eV": 7.36, "interband_onset_eV": null, "reflectance_percent": {"450 nm": 45, "550 nm": 48, "633 nm": 50, "650 nm": 52}, "permittivity_at_633_nm": {"ε1": -3.5, "ε2": 9.8}, "interband_ε2": {"0.5 eV": 60, "0.75 eV": 42, "1 eV": 30, "1.25 eV": 25, "1.5 eV": 17, "2 eV": 9.6, "3 eV": 6.9, "5 eV": 3.0}, "plasmonic_quality_−ε1/ε2_at_633_nm": 0.36, "colour_CIELAB": {"L*": 75, "a*": 0, "b*": 3, "C*": 3}, "sunlight_absorbed_by_an_opaque_piece_percent": 44, "daylight_through_a_10_nm_film_percent": 42, "width_of_hyperbolic_range_eV": 0.0, "absorption_of_a_small_sphere_in_water_um2_per_um3": {"400 to 700 nm": 31, "700 to 1350 nm": 7.4}, "mean_interband_ε2_from_800_to_2500_nm": 33}, "structure": {"cell": {"a": 4.437, "b": 3.962, "c": 11.667}, "sites": [["Ba", "2e", 0.25, 0, 0.1467], ["Ca", "2f", 0.25, 0.5, 0.6161], ["Pd", "2e", 0.25, 0, 0.4201]], "relaxed_in": "r²SCAN+rVV10", "starting_structure": "a calculated one from the Alexandria database"}, "ground_state": {"method": "r²SCAN+rVV10", "program": "dft", "energy_above_hull_meV_per_atom": 58, "magnetic_order": "none"}, "notes_on_the_results": {"notes": ["The free electrons' plasma energy is 2.00 eV (2.1 along a, 1.9 along b and 2.0 along c). The mean ε₁ first rises through zero at 0.22 eV, but with an ε₂ of 97 that is too damped to count as a plasmon. The lowest zero that is sharp, or has little loss, is the plasmon at 7.36 eV. By axis, the lowest plasmons are: 7.08 eV (a zero at 0.19 eV is too damped) along a, none under 8 eV (a zero at 0.20 eV is too damped) along b and none under 8 eV (a zero at 0.34 eV is too damped) along c.", "The mean ε₂ of the transitions between bands is already over 1 at 0.3 eV, the lowest energy that is looked at, so no onset is given. A clear window, in which it stays under 1 just above the plasmon, is looked for only where the plasmon lies under 5 eV.", "At 633 nm, by axis, ε is −3.4 + 8.9i along a, −2.0 + 7.4i along b and −5.2 + 13i along c. Depending on the polarisation, it reflects 50% along a, 44% along b and 56% along c, a contrast of 12 points.", "The absorption of a small sphere of it in water has no strong, clear peak between 0.5 and 5 eV, but rises to 117 μm² per μm³ by 5 eV. The sphere's plasmon needs ε₁ near −3.5 and a small ε₂.", "From 0.58 eV to 1.38 eV, ε₁ is negative for one polarisation and positive for another, and that is the widest of several such stretches. But to count as hyperbolic it has to be larger in size than ε₂ in both, and no such range is 0.05 eV wide. Within that stretch it comes nearest at 0.96 eV, where ε is −11 + 36i along a, −7.8 + 32i along b and 6.8 + 27i along c."]}, "run_times": {"this_property": ["r²SCAN+rVV10 single point with independent-particle optics (6 atoms, 288 k-points, 144-point k-mesh for the optics, 124 bands, k·p interpolation between the k-points): 51 s on 4 vCPUs (Intel Xeon)."]}}